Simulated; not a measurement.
{"series": "Responses to fields and strains: Fluorite oxides with 4 Gd on cation sites and 2 anion vacancies, in a cell of 32 formula units, stress-free", "what_changes": "the host", "about": "These values are gathered from the members' own records, and the series may have further members that aren't given here. A pair of members is compared in the methods that have both. The methods disagree on it if two put it in opposite orders, each by more than any stated margin, and it's otherwise too close to tell if one is within that margin. Signs are counted likewise. A percentage is null where the mean size is within the margin. Agreement between methods doesn't show that they're right.", "quantities": [{"quantity": "the polar phase's mean static permittivity", "methods_and_checks": ["DFT, for one domain at 0 K, from structures that the learned potential PET-MAD proposed. Each functional has its own relaxations. Against measurements, the static permittivity of stress-free cells in r²SCAN+rVV10 had errors of −31 to +145% (8 values) in HfO2 and its alloys and −11 to +27% (6 values) in ZrO2 and its alloys."], "members": [{"member": "Hf0.5Zr0.5O2", "r²SCAN+rVV10": 24.2, "r²SCAN": 24.8, "PBEsol": 25.8, "LDA": 24.7, "HSE06": 24.2}, {"member": "HfO2", "r²SCAN+rVV10": 22.1, "r²SCAN": 22.4, "PBEsol": 23.7, "LDA": 22.7, "HSE06": 21.9}, {"member": "ZrO2", "note": "Its own record lists a doubt. Of two searches for the stress-free polar phase, before any neutral vacancy was added, the less distorted cell was kept, which lay 16% of the way to another phase or variant. The other, at 45%, was 22 meV per formula unit lower in r²SCAN+rVV10.", "r²SCAN+rVV10": 26.7, "r²SCAN": 26.9, "PBEsol": 27.7, "LDA": 31.2, "HSE06": 25.8}, {"member": "Hf0.75Zr0.25O2", "r²SCAN+rVV10": 22.9, "r²SCAN": 23.4, "PBEsol": 24.5, "LDA": 23.3, "HSE06": 22.8}, {"member": "Hf0.25Zr0.75O2", "note": "In every method the polar cell lies 38 to 42% of the way from the pure phase to the tetragonal phase, so its piezoelectric constants can be far from an undistorted one's. Of two searches for the stress-free polar phase, before any neutral vacancy was added, the less distorted cell was kept, which lay 38% of the way to another phase or variant. The other, at 43%, was 27 meV per formula unit lower in r²SCAN+rVV10. The polar phase's ions don't respond linearly to fields of ±1 MV/cm in r²SCAN+rVV10, so its linear values may hold only for much smaller ones. The polar phase's ions don't respond linearly to strains of ±0.5% in r²SCAN+rVV10, so its linear values may hold only for much smaller ones.", "r²SCAN+rVV10": 29.3, "r²SCAN": 29.9, "PBEsol": 30.8, "HSE06": 29.2}], "agreement": {"margin": 0.3, "all methods": {"on_each_member's_sign": {"agree": 5, "disagree": 0}, "on_each_pair's_order": {"agree": 10, "disagree": 0}}, "r²SCAN against r²SCAN+rVV10": {"on_each_member's_sign": {"agree": 5, "disagree": 0}, "on_each_pair's_order": {"agree": 10, "disagree": 0}, "mean_difference": 0.44, "mean_absolute_difference_as_percent_of_the_mean_size": 1.8, "mean_absolute_difference_in_changes_between_members_as_percent_of_their_mean_size": 6.0}, "PBEsol against r²SCAN+rVV10": {"on_each_member's_sign": {"agree": 5, "disagree": 0}, "on_each_pair's_order": {"agree": 10, "disagree": 0}, "mean_difference": 1.46, "mean_absolute_difference_as_percent_of_the_mean_size": 5.8, "mean_absolute_difference_in_changes_between_members_as_percent_of_their_mean_size": 7.1}, "HSE06 against r²SCAN+rVV10": {"on_each_member's_sign": {"agree": 5, "disagree": 0}, "on_each_pair's_order": {"agree": 10, "disagree": 0}, "mean_difference": -0.26, "mean_absolute_difference_as_percent_of_the_mean_size": 1.0, "mean_absolute_difference_in_changes_between_members_as_percent_of_their_mean_size": 10.4}, "LDA against r²SCAN+rVV10": {"on_each_member's_sign": {"agree": 4, "disagree": 0}, "on_each_pair's_order": {"agree": 6, "disagree": 0}, "mean_difference": 1.5, "mean_absolute_difference_as_percent_of_the_mean_size": 6.3, "mean_absolute_difference_in_changes_between_members_as_percent_of_their_mean_size": 82.1}}}, {"quantity": "the polar phase's e33, in C/m²", "methods_and_checks": ["DFT, for one domain at 0 K, from structures that the learned potential PET-MAD proposed. Each functional has its own relaxations. Signs are for an axis along the polarisation, as counted from the fluorite structure. This quantity wasn't checked against measurements in HfO2 or ZrO2."], "members": [{"member": "Hf0.5Zr0.5O2", "r²SCAN": -0.67, "PBEsol": -0.72, "LDA": -0.92, "HSE06": -0.58}, {"member": "HfO2", "r²SCAN": -0.78, "PBEsol": -0.71, "LDA": -0.88, "HSE06": -0.73}, {"member": "ZrO2", "note": "Its own record lists a doubt. Of two searches for the stress-free polar phase, before any neutral vacancy was added, the less distorted cell was kept, which lay 16% of the way to another phase or variant. The other, at 45%, was 22 meV per formula unit lower in r²SCAN+rVV10.", "r²SCAN": -0.91, "PBEsol": -1.04, "LDA": -0.87, "HSE06": -0.8}, {"member": "Hf0.75Zr0.25O2", "r²SCAN": -0.73, "PBEsol": -0.73, "LDA": -0.92, "HSE06": -0.67}, {"member": "Hf0.25Zr0.75O2", "note": "In every method the polar cell lies 38 to 42% of the way from the pure phase to the tetragonal phase, so its piezoelectric constants can be far from an undistorted one's. Of two searches for the stress-free polar phase, before any neutral vacancy was added, the less distorted cell was kept, which lay 38% of the way to another phase or variant. The other, at 43%, was 27 meV per formula unit lower in r²SCAN+rVV10. The polar phase's ions don't respond linearly to fields of ±1 MV/cm in r²SCAN+rVV10, so its linear values may hold only for much smaller ones. The polar phase's ions don't respond linearly to strains of ±0.5% in r²SCAN+rVV10, so its linear values may hold only for much smaller ones.", "r²SCAN": -0.76, "PBEsol": -0.79, "HSE06": -0.63}]}, {"quantity": "the polar phase's d33 with its plane clamped, in pm/V", "methods_and_checks": ["DFT, for one domain at 0 K, from structures that the learned potential PET-MAD proposed. Each functional has its own relaxations. Signs are for an axis along the polarisation, as counted from the fluorite structure. This quantity wasn't checked against measurements in HfO2 or ZrO2."], "members": [{"member": "Hf0.5Zr0.5O2", "r²SCAN": -1.6, "PBEsol": -1.77, "LDA": -2.3, "HSE06": -1.32}, {"member": "HfO2", "r²SCAN": -1.91, "PBEsol": -1.59, "LDA": -2.09, "HSE06": -1.72}, {"member": "ZrO2", "note": "Its own record lists a doubt. Of two searches for the stress-free polar phase, before any neutral vacancy was added, the less distorted cell was kept, which lay 16% of the way to another phase or variant. The other, at 45%, was 22 meV per formula unit lower in r²SCAN+rVV10.", "r²SCAN": -2.45, "PBEsol": -2.86, "LDA": -2.2, "HSE06": -2.09}, {"member": "Hf0.75Zr0.25O2", "r²SCAN": -1.77, "PBEsol": -1.75, "LDA": -2.26, "HSE06": -1.56}, {"member": "Hf0.25Zr0.75O2", "note": "In every method the polar cell lies 38 to 42% of the way from the pure phase to the tetragonal phase, so its piezoelectric constants can be far from an undistorted one's. Of two searches for the stress-free polar phase, before any neutral vacancy was added, the less distorted cell was kept, which lay 38% of the way to another phase or variant. The other, at 43%, was 27 meV per formula unit lower in r²SCAN+rVV10. The polar phase's softest strain has a modulus of 41 GPa in r²SCAN+rVV10, 27 GPa in r²SCAN, 30 GPa in PBEsol and 21 GPa in HSE06, so the constants d that involve it are uncertain. The polar phase's ions don't respond linearly to fields of ±1 MV/cm in r²SCAN+rVV10, so its linear values may hold only for much smaller ones. The polar phase's ions don't respond linearly to strains of ±0.5% in r²SCAN+rVV10, so its linear values may hold only for much smaller ones.", "r²SCAN": -2.32, "PBEsol": -2.43, "HSE06": -1.79}]}, {"quantity": "the tetragonal phase's mean static permittivity", "methods_and_checks": ["DFT, for one domain at 0 K, from structures that the learned potential PET-MAD proposed. Each functional has its own relaxations. Against measurements, the static permittivity of stress-free cells in r²SCAN+rVV10 had errors of −31 to +145% (8 values) in HfO2 and its alloys and −11 to +27% (6 values) in ZrO2 and its alloys."], "members": [{"member": "Hf0.5Zr0.5O2", "note": "In r²SCAN+rVV10 it's nearer to the cubic phase than to the tetragonal one. In every method the tetragonal cell has distorted with the cell's own period, and only 62% of the Hf and Zr that could have eight bonds keep them. That can halve its permittivity.", "r²SCAN+rVV10": 30.0, "r²SCAN": 33.1, "PBEsol": 32.3, "LDA": 28.4, "HSE06": 30.3}, {"member": "HfO2", "note": "In every method the tetragonal cell has distorted with the cell's own period, and only 33 to 67% of the Hf and Zr that could have eight bonds keep them. That can halve its permittivity. In r²SCAN+rVV10 the tetragonal cell would deform if it were wholly free, so its permittivity is only that of a held cell. The other methods weren't tested for that.", "PBEsol": 40.2, "LDA": 32.7, "HSE06": 29.3}, {"member": "ZrO2", "note": "In r²SCAN and HSE06 the tetragonal cell has distorted with the cell's own period, and only 71% of the Hf and Zr that could have eight bonds keep them. That can halve its permittivity. The other methods are in a less distorted form. In r²SCAN+rVV10 the tetragonal cell would deform if it were wholly free, so its permittivity is only that of a held cell. The other methods weren't tested for that.", "PBEsol": 37.4, "LDA": 34.3, "HSE06": 35.1}, {"member": "Hf0.75Zr0.25O2", "note": "In r²SCAN+rVV10 it's nearer to the cubic phase than to the tetragonal one. In r²SCAN and HSE06 the tetragonal cell has distorted with the cell's own period, and only 38% of the Hf and Zr that could have eight bonds keep them. That can halve its permittivity. The other methods are in a less distorted form. In r²SCAN+rVV10 the tetragonal cell would deform if it were wholly free, so its permittivity is only that of a held cell. The other methods weren't tested for that. The tetragonal phase's ions don't respond linearly to fields of ±1 MV/cm in r²SCAN+rVV10, so its linear values may hold only for much smaller ones.", "PBEsol": 35.1, "LDA": 33.3, "HSE06": 26.7}, {"member": "Hf0.25Zr0.75O2", "note": "In r²SCAN+rVV10, r²SCAN, PBEsol and HSE06 the tetragonal cell has distorted with the cell's own period, and only 67 to 76% of the Hf and Zr that could have eight bonds keep them. That can halve its permittivity. The tetragonal phase's atoms moved further after its cell was relaxed, which leaves a stress of 0.4 GPa in LDA.", "r²SCAN+rVV10": 34.2, "r²SCAN": 35.7, "PBEsol": 35.6, "LDA": 35.4, "HSE06": 36.1}]}, {"quantity": "the monoclinic phase's mean static permittivity", "methods_and_checks": ["DFT, for one domain at 0 K, from structures that the learned potential PET-MAD proposed. Each functional has its own relaxations. Against measurements, the static permittivity of stress-free cells in r²SCAN+rVV10 had errors of −31 to +145% (8 values) in HfO2 and its alloys and −11 to +27% (6 values) in ZrO2 and its alloys."], "members": [{"member": "Hf0.5Zr0.5O2", "r²SCAN+rVV10": 18.4, "r²SCAN": 18.9, "PBEsol": 19.3, "LDA": 18.3, "HSE06": 18.2}, {"member": "HfO2", "r²SCAN+rVV10": 17.3, "r²SCAN": 17.8, "PBEsol": 18.3, "LDA": 17.4, "HSE06": 17.1}, {"member": "ZrO2", "r²SCAN+rVV10": 19.6, "r²SCAN": 20.1, "PBEsol": 20.5, "LDA": 19.2, "HSE06": 19.4}, {"member": "Hf0.75Zr0.25O2", "r²SCAN+rVV10": 17.8, "r²SCAN": 18.3, "PBEsol": 18.8, "LDA": 17.8, "HSE06": 17.6}, {"member": "Hf0.25Zr0.75O2", "r²SCAN+rVV10": 19.0, "r²SCAN": 19.5, "PBEsol": 19.9, "LDA": 18.7, "HSE06": 18.8}], "agreement": {"margin": 0.2, "all methods": {"on_each_member's_sign": {"agree": 5, "disagree": 0}, "on_each_pair's_order": {"agree": 10, "disagree": 0}}, "r²SCAN against r²SCAN+rVV10": {"on_each_member's_sign": {"agree": 5, "disagree": 0}, "on_each_pair's_order": {"agree": 10, "disagree": 0}, "mean_difference": 0.5, "mean_absolute_difference_as_percent_of_the_mean_size": 2.7, "mean_absolute_difference_in_changes_between_members_as_percent_of_their_mean_size": 0.0}, "PBEsol against r²SCAN+rVV10": {"on_each_member's_sign": {"agree": 5, "disagree": 0}, "on_each_pair's_order": {"agree": 10, "disagree": 0}, "mean_difference": 0.94, "mean_absolute_difference_as_percent_of_the_mean_size": 5.1, "mean_absolute_difference_in_changes_between_members_as_percent_of_their_mean_size": 5.2}, "LDA against r²SCAN+rVV10": {"on_each_member's_sign": {"agree": 5, "disagree": 0}, "on_each_pair's_order": {"agree": 10, "disagree": 0}, "mean_difference": -0.14, "mean_absolute_difference_as_percent_of_the_mean_size": 1.0, "mean_absolute_difference_in_changes_between_members_as_percent_of_their_mean_size": 22.4}, "HSE06 against r²SCAN+rVV10": {"on_each_member's_sign": {"agree": 5, "disagree": 0}, "on_each_pair's_order": {"agree": 10, "disagree": 0}, "mean_difference": -0.2, "mean_absolute_difference_as_percent_of_the_mean_size": 1.1, "mean_absolute_difference_in_changes_between_members_as_percent_of_their_mean_size": 0.0}}}]}